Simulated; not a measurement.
{"fragment": "Mo(C2H5)Cp2Cl", "formula": "MoC12H15Cl", "abbreviations": {"Cp": "cyclopentadienyl, C5H5"}, "face": "Mo(110)", "about": "Part of a network of reactions for the thermal atomic layer deposition of Mo on itself. The slab was cut from the crystal at rev-vdW-DF2's lattice (a = 3.149 Å), and is 6.7 Å thick, with its lowest 50% of atoms held. In rev-vdW-DF2's tests of this slab with Cl, CO and an adatom, a finer k-mesh than the energies' moved an energy of adsorption by up to 0.03 eV (1.5%), a wider cell (where the site was the same) by 0.02 eV (0.8%), and more held layers by 0.02 eV (0.9%), where the percentages are of those energies' mean size. ", "method": "Plane-wave PAW DFT. rev-vdW-DF2 made the structures and vibrations, from starts that learned potentials proposed, and r²SCAN+rVV10, optB88-vdW and RPBE are single points on those structures. optB88-vdW is close kin to rev-vdW-DF2, so their agreement shows little, and RPBE has no dispersion, so it binds large fragments too weakly. A star marks what is adsorbed. Each fragment is alone in its cell on a clean face, where a film that grows is crowded and rough. Energies are electronic, with no zero-point energy unless they say so. The slab is Mo100, with its lowest 50 atoms held, in a cell of 1.75 nm² by 25 Å, with a dipole correction. Its k-mesh is 2×2 shifted for structures and 3×3 for energies, which are extrapolated from a Gaussian smearing of 0.2 eV. Each energy had a search for lower electronic states. rev-vdW-DF2's also tested for a magnet, and the other methods have spin only where it found one. Free molecules and solids were relaxed in rev-vdW-DF2 too, in cells and meshes of their own, and each method has one cutoff for them and the slab. Atoms count as bonded within 1.22 times the sum of their covalent radii plus 0.1 Å, and hollows of different stacking aren't told apart. Wavenumbers are with the slab held still, so by the reduced mass the stretch of a bond to one of its atoms is too low, by up to about half where that atom is much the lighter.", "search": "The learned potential PET-MAD relaxed 112 starts, which were made by docking it at random sites. It then tried 96 changes to the lowest. Another learned potential relaxed 144 more starts. DFT relaxed 5 of the proposed structures. Its state came from none of those searches' starts, but from a second search or a saddle's descent.", "known_errors": ["Against 9 binding energies of H, O and small molecules on Ru, Rh and Ir, derived from measurements, the mean absolute error was 0.33 eV (29% of the mean size) in rev-vdW-DF2, 0.49 (43%) in r²SCAN+rVV10, 0.33 (29%) in optB88-vdW and 0.29 (25%) in RPBE. In rev-vdW-DF2, all of them were too strong. RPBE's error is mostly that of NH₃ and two alkanes, which it binds too weakly or not at all. In rev-vdW-DF2, 7 differences between them of over 0.2 eV (0.61 on average) were 25% off, and 100% had the right sign. So rev-vdW-DF2 missed our pass mark (0.2 eV and 25%, with differences under 50% off and 85% right in sign). Trends between faces are barely tested. No measured case had a halogen, a precursor or a large ligand, or was on Mo or a compound.", "In all 26 whole reactions that were checked against tabulated enthalpies (of metal halides, carbonyls and RuO₄), all four methods put the way from the gaseous precursor to the film too far uphill, by a mean 1.6 to 1.9 eV a molecule (47% to 57% of the mean size). Their spread doesn't show this error, and how it's shared among the steps is unknown.", "A random 75 early fragments were searched again, about three times as hard and from another seed. In rev-vdW-DF2 that found a state over 0.1 eV lower (3% of a mean formation energy) in 6 of them, by at most 0.8 eV. The larger ones among them had had about 50 to 65 starts on PET-MAD, where later ones have 112."], "first_starts_that_became_something_else_on_PET-MAD": {"Mo(C2H5)Cp2* + Cl*": 29, "Mo(cyclo[CCHCHCHCH])(C2H5)(Cp)* + Cl* + H*": 13, "Mo(C2H5)(Cp)* + (Cp)* + Cl*": 4, "Mo(cyclo[CCHCHCHCH])(C2H5)CpCl* + H*": 4, "others": 11}, "formation_energy_eV": {"reaction": "Mo(solid) + 12 CH4(g) + HCl(g) → Mo(C2H5)Cp2Cl* + 17 H2(g)", "rev-vdW-DF2": 7.4, "r²SCAN+rVV10": 8.43, "optB88-vdW": 7.6, "RPBE": 12.7, "range": "5.30 eV, 59% of their mean size (1.03 eV without RPBE)", "signs": "agree"}, "in_rev-vdW-DF2": {"bonded": "Mo to 4 Mo; C to 1 Mo (×6); C to 2 Mo (×4); C to 3 Mo; Cl to 2 Mo", "bonds_to_the_slab_Å": {"Mo1–Mo(s)": [2.52, 2.6, 2.81, 3.05], "C2–Mo(s)": [2.51], "C9–Mo(s)": [2.32, 2.62], "C11–Mo(s)": [2.34, 2.56], "C13–Mo(s)": [2.34, 2.61], "C15–Mo(s)": [2.34], "C17–Mo(s)": [2.19], "C19–Mo(s)": [2.29], "C21–Mo(s)": [2.42, 2.45, 2.63], "C23–Mo(s)": [2.16], "C25–Mo(s)": [2.57, 2.59], "C27–Mo(s)": [2.28], "Cl29–Mo(s)": [2.57, 2.71]}, "own_bonds_Å": {"Mo1–C2": 2.21, "Mo1–C5": 2.55, "C2–C5": 1.52, "Mo1–H6": 2.14, "C5–H6": 1.15, "C9–C11": 1.49, "C11–C13": 1.49, "C13–C15": 1.48, "Mo1–C17": 2.57, "C9–C17": 1.48, "C15–C17": 1.48, "Mo1–H18": 2.16, "Mo1–C19": 2.35, "C19–C21": 1.53, "C21–C23": 1.47, "C23–C25": 1.45, "C19–C27": 1.51, "C25–C27": 1.45, "Mo1–Cl29": 2.65}, "bader_charge_e": -2.59, "bader_charges_e": {"Mo1": 0.71, "C2": -0.36, "C5": -0.02, "C9": -0.24, "C11": -0.27, "C13": -0.25, "C15": -0.21, "C17": -0.29, "C19": -0.33, "C21": -0.32, "C23": -0.21, "C25": -0.19, "C27": -0.21, "Cl29": -0.62}, "work_function_eV": {"clean": 4.84, "with_it": 3.76}, "d_band_centre_of_the_bonded_atoms_when_clean_eV": -0.2, "largest_move_of_a_slab_atom_Å": 0.19, "wavenumbers_cm-1": "77 85 100 123 127 137 151 153 164 183 189 197 203 207 214 226 255 260 281 300 320 364 392 423 455 531 534 572 630 632 673 695 703 719 726 743 749 792 829 845 853 874 884 900 902 907 919 926 953 958 967 982 989 992 1019 1023 1090 1124 1155 1163 1173 1199 1207 1233 1253 1277 1290 1299 1327 1363 1384 1471 2500 2553 2590 2802 2900 2930 2963 3031 3033 3050 3054 3063 3076 3080 3091", "poses_and_their_eV_above_it_on_the_structures_mesh": [["Mo to 4 Mo; C to 1 Mo (×6); C to 2 Mo (×4); C to 3 Mo; Cl to 2 Mo", 0.0], ["Mo to 3 Mo; C to 2 Mo (×5); H to 1 Mo; C to 1 Mo (×5); C to 3 Mo; Cl to 1 Mo", 0.2], ["Mo to 3 Mo; C to 1 Mo (×3); H to 2 Mo; C to 2 Mo (×3); H to 1 Mo (×3); C to 3 Mo", 2.71]], "structure_Å": "Mo1 0.00 0.00 2.03; C2 -2.01 0.75 2.56; H3 -2.49 1.73 2.26; H4 -2.80 -0.01 2.54; C5 -1.43 0.87 3.96; H6 -0.46 0.29 4.10; H7 -1.19 1.90 4.26; H8 -2.08 0.41 4.71; C9 2.19 -2.83 2.11; H10 1.42 -3.44 2.58; C11 3.60 -3.32 2.08; H12 3.85 -4.19 2.69; C13 4.47 -2.11 2.11; H14 5.39 -2.10 2.69; C15 3.58 -0.93 2.15; H16 3.93 -0.03 2.64; C17 2.17 -1.36 2.27; H18 1.58 -0.94 3.16; C19 1.02 2.09 2.32; H20 1.06 1.65 3.35; C21 2.45 2.48 1.93; H22 3.27 1.82 2.28; C23 2.63 3.91 2.24; H24 3.48 4.34 2.75; C25 1.30 4.47 2.26; H26 1.10 5.49 2.60; C27 0.30 3.42 2.28; H28 -0.65 3.57 2.80; Cl29 -1.02 -2.44 2.25; Mo(s) -1.09 -1.19 0.00; Mo(s) -1.94 1.39 0.14; Mo(s) 1.73 -1.16 0.14; Mo(s) 0.81 1.45 0.14; Mo(s) 2.61 -3.72 0.00; Mo(s) 5.25 -3.66 0.17; Mo(s) 4.46 -1.11 -0.01; Mo(s) 3.57 1.46 0.00; Mo(s) 2.59 4.02 0.08; Mo(s) -0.13 4.05 0.13; Mo(s) -0.14 -3.74 0.04"}, "doubts": ["Some of these results are doubtful; see the notes after them."], "notes_on_the_results": {"doubts": ["It has a ring that lies on the slab, and holds its Mo by only one carbon, so it's well on the way to splitting.", "In DFT 2 of its 5 starts didn't stay whole, and the lowest of those became Mo(C2H5)Cp2* + Cl*, so this minimum may be a high and short-lived one, whose energy is no guide to how strongly the face binds it."]}, "run_times": ["a search for a fragment's poses with the learned potential PET-MAD (129 atoms): 1,635 s on 16 vCPUs (AMD EPYC).", "relaxations with a learned potential, and not DFT (129 atoms): 24 s on one shared H100.", "rev-vdW-DF2 relaxation of a slab, 6 runs (100 to 129 atoms): 112 to 2,014 s each on 16 vCPUs (AMD EPYC, Intel Xeon).", "rev-vdW-DF2 single point on a slab, with a search for lower electronic states, 3 runs (100 to 129 atoms): 64 to 865 s each on 16 vCPUs (AMD EPYC).", "r²SCAN+rVV10 single point on a slab, with a search for lower electronic states, 2 runs (100 to 129 atoms): 253 to 325 s each on 16 vCPUs (AMD EPYC).", "optB88-vdW single point on a slab, with a search for lower electronic states, 2 runs (100 to 129 atoms): 78 to 156 s each on 16 vCPUs (AMD EPYC, Intel Xeon).", "RPBE single point on a slab, with a search for lower electronic states, 2 runs (100 to 129 atoms): 63 to 89 s each on 16 vCPUs (AMD EPYC).", "rev-vdW-DF2 force constants of an adsorbate by finite differences in the DFT code, 5 runs (129 atoms): 1,298 to 1,899 s each on 16 vCPUs (AMD EPYC)."]}